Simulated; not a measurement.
{"formula": "PbZrO3", "space_group": "Pbam", "property": "a dopant's or impurity's charge states, levels and formation energy", "of": {"defect": "Cr on Zr's site"}, "series": ["Guests on Zr's site in PbZrO3 (Pbam)", "Cr on Zr's site in different crystals"], "results": {"r²SCAN": {"method": {"name": "r²SCAN supercell at one k-point, searched from several starting structures in PBEsol, corrected for its size, and set against HSE06's band edges, with the energies of the states that are stable or nearly so from a larger supercell of 160 atoms", "program": "VASP 6.6.1 for the supercells and the alignment of the band edges, and our DFT code for the host's permittivities, gap in HSE06 and competing phases, with our own scripts for the search, the relaxations and the size correction", "known_error": "As it's run here, against 45 measured levels of 3d metals on a site (19 in Si or Ge), this method was 0.21 eV off on average, or 17% of the gap (101% at worst), and mostly too high, where guessing mid-gap is 24% off. Any that it didn't find in the gap (8) count as at its edge. That missed our pass mark, since it often mistook the change from one guest to another. As it's run here, 30 levels of 3d metals were 0.19 eV from measured ones on average, or 22% of their mean depth, and mostly too high. Any that it didn't find in the gap (1) count as at its edge. The tests of the method as it's run here weren't blind: the calculation, and our rules for which values count, were refined after results on those cases had been seen, though nothing was fitted to them. With earlier builds and no larger supercell, a blind test passed our mark on 28 levels of Ti to Cu, nearly all in tetrahedral semiconductors, whose depths were 0.18 eV from measured ones on average (21% of the mean depth), though both in gaps of over 3.5 eV were 0.8 eV too high. Formation energies were checked only for 8 interstitial 3d metals in Si, and were 0.43 eV (16%) from measured ones on average, and mostly too low.", "formation_energies": "They are VASP's, all lowered by 0.02 eV, which is our DFT code's difference from it on single points at a charge of −1, each with its own elements. That is because VASP's PAW files here are lighter."}, "values": {"host_band_gap_in_HSE06_eV": 3.85, "stable_charges": [2, 1, 0, -1, -4], "further_charges_may_be_stable": true, "transition_levels": [{"charges": "+2/+1", "above_valence_band_eV": 0.87, "below_conduction_band_eV": 2.98}, {"charges": "+1/0", "above_valence_band_eV": 1.04, "below_conduction_band_eV": 2.81}, {"charges": "0/-1", "above_valence_band_eV": 1.22, "below_conduction_band_eV": 2.63}, {"charges": "-1/-4", "above_valence_band_eV": 3.74, "below_conduction_band_eV": 0.12}], "formation_energy_with_fermi_level_at_valence_band_top_eV": {"+2": -1.01, "+1": -0.14, "0": 0.9, "-1": 2.12, "-2": 6.07, "-3": 9.95, "-4": 13.34}, "formation_energy_with_fermi_level_in_mid_gap_eV": 0.2, "growth_for_these_energies": {"favours_the_defect": "most", "chemical_potentials_from_elements_at_0_K_eV": {"Cr": -3.9, "Zr": -8.27}, "in_equilibrium_with": ["the phases into which the crystal would decompose, in its place", "solid PbO from the Materials Project", "solid Pb₂CrO₅ from the Materials Project", "solid Cr₂O₃ from the Materials Project", "solid ZrO₂ from the Materials Project"]}, "unpaired_electrons": {"+2": 0, "+1": 1, "0": 2, "-1": 3, "-4": 4}, "capture_of_a_carrier": {"charge_before": 0, "captures": "electron", "zero_phonon_line_eV": 2.63, "relaxation_energy_eV": 1.03, "mean_phonon_energy_meV": 69, "huang_rhys_factor": 15.1, "classical_barrier_to_nonradiative_capture_eV": 0.62, "emission_peak_if_radiative_eV": 1.6, "emission_width_at_300_K_eV": 0.67}}, "bader_charges": {"method": "Bader's partition of r²SCAN's density in our DFT code, on VASP's structures and spins, in units of e. They are usually much smaller than formal charges.", "by_the_cell's_charge": {"+2": {"guest": 2.25, "atom_that_it_replaces": 2.67, "nearest_neighbours": [{"element": "O", "count": 4, "mean_charge": -1.03, "in_the_perfect_crystal": -1.35}]}, "+1": {"guest": 2.17, "atom_that_it_replaces": 2.67, "nearest_neighbours": [{"element": "O", "count": 5, "mean_charge": -1.16, "in_the_perfect_crystal": -1.35}]}, "0": {"guest": 2.06, "atom_that_it_replaces": 2.67, "nearest_neighbours": [{"element": "O", "count": 6, "mean_charge": -1.26, "in_the_perfect_crystal": -1.35}]}, "−1": {"guest": 1.87, "atom_that_it_replaces": 2.67, "nearest_neighbours": [{"element": "O", "count": 6, "mean_charge": -1.31, "in_the_perfect_crystal": -1.35}]}, "−4": {"guest": 1.18, "atom_that_it_replaces": 2.67, "nearest_neighbours": [{"element": "O", "count": 4, "mean_charge": -1.33, "in_the_perfect_crystal": -1.35}]}}}, "second_code": {"method": "Our DFT code repeated the stable states in r²SCAN as single points on VASP's structures and spins, with its own PAW files and its own energies of the elements. It then searched each for a lower electronic state, with the spin free and the atoms held. The structures, the band edges, any change in a larger supercell and any hydrogen-like estimate are taken from the first calculation, so those aren't checked.", "levels_above_valence_band": {"(+2/+1)": {"VASP_eV": 0.87, "dft_eV": 0.86, "difference_as_percent_of_the_gap": -0.3}, "(+1/0)": {"VASP_eV": 1.04, "dft_eV": 1.05, "difference_as_percent_of_the_gap": 0.2}, "(0/−1)": {"VASP_eV": 1.22, "dft_eV": 1.21, "difference_as_percent_of_the_gap": -0.3}, "(−1/−4)": {"VASP_eV": 3.74, "dft_eV": 3.72, "difference_as_percent_of_the_gap": -0.5}}, "formation_energy_from_the_elements_in_mid_gap": {"VASP_eV": 4.58, "dft_eV": 4.56, "difference_as_percent": -0.5}, "search_by_charge": {"+2": "It found no state more than 0.05 eV lower.", "+1": "It found no state more than 0.05 eV lower.", "0": "It found no state more than 0.05 eV lower.", "−1": "It found no state more than 0.05 eV lower.", "−4": "It found no state more than 0.05 eV lower."}}, "g0w0": {"method": "Our DFT code ran G₀W₀ from r²SCAN, without spin–orbit coupling, on the host's own cell, with a k-mesh of 3×2×2, and on the defect's closed shells, with the supercell's 80 sites and one k-point. A closed shell's quasiparticle gives the level with the atoms held, and our own code corrects that for the cell's size, taking its charge as a point. VASP's energy of the relaxation that follows is added where an electron leaves, and subtracted where one arrives. A level that takes several electrons at once is the mean of its steps. These levels weren't converged in the cell's size or checked against measurements, and a d or f level can depend strongly on the functional from which G₀W₀ starts.", "host's_gap_eV": 4.21, "levels": {"(+2/+1)": {"r²SCAN's_level_as_percent_of_HSE06's_gap": 23, "G₀W₀'s_level_above_its_valence_band_eV": 0.99, "as_percent_of_its_gap": 24, "steps": [{"from_charge": 2, "to_charge": 1, "G₀W₀'s_level_with_the_atoms_held_eV": 1.95, "r²SCAN's_relaxation_energy_eV": 0.92, "change_in_a_larger_supercell_eV": -0.04}]}}}}, "HSE06": {"method": {"name": "HSE06 supercell at one k-point, with the atoms relaxed from where r²SCAN left them after a search in PBEsol, and corrected for its size, with r²SCAN's changes of energy in a larger supercell of 160 atoms", "program": "Our DFT code, after the semilocal runs in VASP 6.6.1, with our own scripts for the search, the relaxations and the size correction", "known_error": "As it's run here, against 45 measured levels of 3d metals on a site (19 in Si or Ge), this method was 0.18 eV off on average, or 16% of the gap (101% at worst), where guessing mid-gap is 24% off. Any that it didn't find in the gap (7) count as at its edge. That missed our pass mark, since it often mistook the change from one guest to another. As it's run here, 30 levels of 3d metals were 0.18 eV from measured ones on average, or 21% of their mean depth. Any that it didn't find in the gap (5) count as at its edge. The tests of the method as it's run here weren't blind: the calculation, and our rules for which values count, were refined after results on those cases had been seen, though nothing was fitted to them."}, "values": {"host_band_gap_eV": 3.93, "stable_charges": [2, 1, 0, -1, -2, -4], "further_charges_may_be_stable": true, "transition_levels": [{"charges": "+2/+1", "above_valence_band_eV": 0.28, "below_conduction_band_eV": 3.64}, {"charges": "+1/0", "above_valence_band_eV": 0.7, "below_conduction_band_eV": 3.23}, {"charges": "0/-1", "above_valence_band_eV": 0.85, "below_conduction_band_eV": 3.08}, {"charges": "-1/-2", "above_valence_band_eV": 3.54, "below_conduction_band_eV": 0.38}, {"charges": "-2/-4", "above_valence_band_eV": 3.69, "below_conduction_band_eV": 0.23}], "capture_of_a_carrier": {"charge_before": 0, "captures": "electron", "zero_phonon_line_eV": 3.08, "relaxation_energy_eV": 1.47, "mean_phonon_energy_meV": 72, "huang_rhys_factor": null, "classical_barrier_to_nonradiative_capture_eV": 0.44, "emission_peak_if_radiative_eV": 1.6, "emission_width_at_300_K_eV": 0.81}}}, "DD-RSH-CAM": {"method": {"name": "DD-RSH-CAM supercell at one k-point, with the atoms relaxed from where r²SCAN left them after a search in PBEsol, and corrected for its size, with r²SCAN's changes of energy in a larger supercell of 160 atoms", "program": "Our DFT code, after the semilocal runs in VASP 6.6.1, with our own scripts for the search, the relaxations and the size correction", "known_error": "As it's run here, against 42 measured levels of 3d metals on a site (19 in Si or Ge), this method was 0.23 eV off on average, or 19% of the gap (89% at worst), where guessing mid-gap is 24% off. Any that it didn't find in the gap (7) count as at its edge. That missed our pass mark, since it often mistook the change from one guest to another. It gave no value for 3 more. As it's run here, 27 levels of 3d metals were 0.44 eV from measured ones on average, or 51% of their mean depth. We count that as a miss. Any that it didn't find in the gap (7) count as at its edge. It gave no value for 3 more, which may be the harder ones. The tests of the method as it's run here weren't blind: the calculation, and our rules for which values count, were refined after results on those cases had been seen, though nothing was fitted to them."}, "values": {"stable_charges": null, "transition_levels": null}}}, "formation_energy_from_the_elements_in_mid_gap": {"about": "The guest comes from its element at 0 K, and any atom that it replaces returns to its own, so no compound limits their chemical potentials. The Fermi level is in the middle of HSE06's gap, and each method has its own lowest charge there. The elements have r²SCAN's structures and magnetic orders in each method, but for weak moments and moves worth under 0.05 eV, and any change that r²SCAN found in a larger supercell is added in each. Unless it's noted otherwise, the r²SCAN and rev-vdW-DF2 values are VASP's, shifted by our DFT code's difference from it on single points in r²SCAN. The HSE06 value comes from the same code and supercells as its levels, with no dispersion forces. The rev-vdW-DF2 value comes from single points in VASP on r²SCAN's structures and spins, at each charge within 0.5 eV of the lowest in r²SCAN. HSE06's and rev-vdW-DF2's formation energies haven't been checked against measurements. HSE06's value rests on elemental Cr and Zr, and a hybrid is poorly suited to a magnetic metal.", "r²SCAN": {"program": "VASP, shifted towards our DFT code", "charge": -1, "energy_eV": 4.56}, "HSE06": {"program": "our DFT code", "charge": -1, "energy_eV": 4.43, "by_charge_with_fermi_level_at_valence_band_top_eV": {"+2": 4.56, "+1": 4.84, "0": 5.54, "−1": 6.39, "−2": 9.93, "−4": 17.32}}, "rev-vdW-DF2": {"program": "VASP, shifted towards our DFT code", "charge": -1, "energy_eV": 4.84}, "agreement": {"on_the_sign": "they agree", "spread_eV": 0.41, "spread_as_percent_of_the_mean_size": 9}}, "explaining_quantities": {"about": "These are for the first supercell, and the charges that came out stable, except those whose energy is only an estimate. Each functional relaxes from the last one's structure, and stops once it's predicted to gain under 8 meV more (16 in r²SCAN, after its first step), so distances may be a few hundredths of an Å off its own minimum, or still the last one's. One k-point can split bonds that should be equal, by as much as 6% for a soft centre in a narrow gap, and so a splitting of that size doesn't show a real distortion. A guest's move off its site may be false too. Orbitals are Kohn–Sham ones at the supercell's one k-point, which misses the band edges, and count from that functional's own valence-band top with no correction for the cell's charge, so they aren't transition levels. The nearest atoms needn't all be bonded.", "host_band_edges_on_r²SCAN's_structure_with_the_mean_potentials_aligned": {"r²SCAN": {"valence_band_top_eV": 0.0, "conduction_band_bottom_eV": 3.27}, "HSE06": {"valence_band_top_eV": -0.44, "conduction_band_bottom_eV": 3.41}}, "host_static_permittivity_in_r²SCAN_principal_values": [45.6, 101.4, 156.6], "r²SCAN": {"moments_and_shares": "within VASP's atomic spheres", "nearest_atoms_of_the_replaced_atom_Å": {"O": [2.05, 2.06, 2.1, 2.11, 2.16, 2.21]}, "by_charge": {"+2": {"nearest_atoms_Å": {"O": [1.67, 1.72, 1.75, 1.82, 2.04, 2.44]}, "guest_off_its_site_Å": 0.24, "largest_move_of_a_host_atom_Å": 0.48, "the_cell's_moment_μB": 0, "highest_filled_orbital": {"eV": -0.2, "percent_on_the_guest": 0}, "lowest_empty_orbital": {"eV": 1.07, "percent_on_the_guest": 69}}, "+1": {"nearest_atoms_Å": {"O": [1.65, 1.85, 1.9, 1.91, 1.92, 2.43]}, "guest_off_its_site_Å": 0.2, "largest_move_of_a_host_atom_Å": 0.33, "the_cell's_moment_μB": 1, "moment_on_the_guest_μB": 1.04, "highest_filled_orbital": {"eV": 0.2, "percent_on_the_guest": 52}, "lowest_empty_orbital": {"eV": 1.11, "percent_on_the_guest": 69}}, "0": {"no_atom_moved_in_this_functional": true, "nearest_atoms_Å": {"O": [1.84, 1.84, 1.96, 2.0, 2.01, 2.21]}, "guest_off_its_site_Å": 0.08, "largest_move_of_a_host_atom_Å": 0.26, "the_cell's_moment_μB": 2, "moment_on_the_guest_μB": 1.89, "highest_filled_orbital": {"eV": 0.33, "percent_on_the_guest": 59}, "lowest_empty_orbital": {"eV": 1.14, "percent_on_the_guest": 71}}, "-1": {"nearest_atoms_Å": {"O": [2.01, 2.01, 2.02, 2.03, 2.03, 2.1]}, "guest_off_its_site_Å": 0.05, "largest_move_of_a_host_atom_Å": 0.27, "the_cell's_moment_μB": 3, "moment_on_the_guest_μB": 2.62, "highest_filled_orbital": {"eV": 0.6, "percent_on_the_guest": 71}, "lowest_empty_orbital": {"eV": 3.71, "percent_on_the_guest": 47}}, "-4": {"nearest_atoms_Å": {"O": [1.96, 2.01, 2.2, 2.33, 2.83], "Pb": [2.87]}, "guest_off_its_site_Å": 0.84, "largest_move_of_a_host_atom_Å": 0.85, "the_cell's_moment_μB": 4, "moment_on_the_guest_μB": 3.25, "highest_filled_orbital": {"eV": 2.35, "percent_on_the_guest": 54}, "lowest_empty_orbital": {"eV": 3.58, "percent_on_the_guest": 12}}}}, "HSE06": {"moments_and_shares": "Hirshfeld's and Voronoi's, in our DFT code", "nearest_atoms_of_the_replaced_atom_Å": {"O": [2.03, 2.05, 2.09, 2.11, 2.16, 2.22]}, "by_charge": {"+2": {"nearest_atoms_Å": {"O": [1.67, 1.68, 1.77, 2.18, 2.6]}, "guest_off_its_site_Å": 0.32, "largest_move_of_a_host_atom_Å": 0.59, "the_cell's_moment_μB": 0, "highest_filled_orbital": {"eV": -0.28, "percent_on_the_guest": 0}, "lowest_empty_orbital": {"eV": 2.02, "percent_on_the_guest": 60}}, "+1": {"nearest_atoms_Å": {"O": [1.6, 1.84, 1.86, 1.91, 1.92, 2.53]}, "guest_off_its_site_Å": 0.21, "largest_move_of_a_host_atom_Å": 0.39, "the_cell's_moment_μB": 1, "moment_on_the_guest_μB": 1.05, "highest_filled_orbital": {"eV": -0.29, "percent_on_the_guest": 4}, "lowest_empty_orbital": {"eV": 2.18, "percent_on_the_guest": 61}}, "0": {"nearest_atoms_Å": {"O": [1.76, 1.83, 1.92, 2.01, 2.01, 2.39]}, "guest_off_its_site_Å": 0.16, "largest_move_of_a_host_atom_Å": 0.33, "the_cell's_moment_μB": 2, "moment_on_the_guest_μB": 1.92, "highest_filled_orbital": {"eV": -0.24, "percent_on_the_guest": 11}, "lowest_empty_orbital": {"eV": 2.45, "percent_on_the_guest": 63}}, "-1": {"nearest_atoms_Å": {"O": [2.01, 2.02, 2.03, 2.03, 2.04, 2.12]}, "guest_off_its_site_Å": 0.06, "largest_move_of_a_host_atom_Å": 0.28, "the_cell's_moment_μB": 3, "moment_on_the_guest_μB": 2.77, "highest_filled_orbital": {"eV": -0.13, "percent_on_the_guest": 25}, "lowest_empty_orbital": {"eV": 4.45, "percent_on_the_guest": 8}}, "-2": {"nearest_atoms_Å": {"O": [2.05, 2.07, 2.09, 2.16, 2.27, 2.36]}, "guest_off_its_site_Å": 0.03, "largest_move_of_a_host_atom_Å": 0.48, "the_cell's_moment_μB": 4, "moment_on_the_guest_μB": 3.59, "highest_filled_orbital": {"eV": 2.28, "percent_on_the_guest": 72}, "lowest_empty_orbital": {"eV": 4.5, "percent_on_the_guest": 0}}, "-4": {"nearest_atoms_Å": {"O": [1.96, 2.02, 2.21, 2.37, 2.84], "Pb": [2.87]}, "guest_off_its_site_Å": 0.84, "largest_move_of_a_host_atom_Å": 0.85, "the_cell's_moment_μB": 4, "moment_on_the_guest_μB": 3.61, "highest_filled_orbital": {"eV": 2.58, "percent_on_the_guest": 16}, "lowest_empty_orbital": {"eV": 4.29, "percent_on_the_guest": 8}}}}, "DD-RSH-CAM": {"moments_and_shares": "Hirshfeld's and Voronoi's, in our DFT code", "nearest_atoms_of_the_replaced_atom_Å": {"O": [2.01, 2.05, 2.09, 2.1, 2.13, 2.25]}, "by_charge": {"+2": {"is_settled": false, "nearest_atoms_Å": {"O": [2.89, 2.93]}, "guest_off_its_site_Å": 0.62, "largest_move_of_a_host_atom_Å": 0.75, "the_cell's_moment_μB": 0, "highest_filled_orbital": {"eV": -0.38, "percent_on_the_guest": 0}, "lowest_empty_orbital": {"eV": 2.89, "percent_on_the_guest": 58}}, "+1": {"is_settled": false, "nearest_atoms_Å": {"O": [1.57, 1.82, 1.84, 1.89, 1.93, 2.56]}, "guest_off_its_site_Å": 0.19, "largest_move_of_a_host_atom_Å": 0.55, "the_cell's_moment_μB": 1, "moment_on_the_guest_μB": 1.24, "highest_filled_orbital": {"eV": -0.39, "percent_on_the_guest": 0}, "lowest_empty_orbital": {"eV": 2.81, "percent_on_the_guest": 58}}, "0": {"is_settled": false, "nearest_atoms_Å": {"O": [1.73, 1.84, 1.84, 2.02, 2.02, 2.53]}, "guest_off_its_site_Å": 0.21, "largest_move_of_a_host_atom_Å": 0.45, "the_cell's_moment_μB": 2, "moment_on_the_guest_μB": 1.99, "highest_filled_orbital": {"eV": -0.41, "percent_on_the_guest": 1}, "lowest_empty_orbital": {"eV": 3.42, "percent_on_the_guest": 62}}, "-1": {"is_settled": false, "nearest_atoms_Å": {"O": [2.0, 2.02, 2.02, 2.03, 2.03, 2.11]}, "guest_off_its_site_Å": 0.08, "largest_move_of_a_host_atom_Å": 0.31, "the_cell's_moment_μB": 3, "moment_on_the_guest_μB": 2.81, "highest_filled_orbital": {"eV": -0.36, "percent_on_the_guest": 2}, "lowest_empty_orbital": {"eV": 4.94, "percent_on_the_guest": 1}}, "-2": {"is_settled": false, "nearest_atoms_Å": {"O": [2.06, 2.09, 2.09, 2.17, 2.28, 2.38]}, "guest_off_its_site_Å": 0.05, "largest_move_of_a_host_atom_Å": 0.54, "the_cell's_moment_μB": 4, "moment_on_the_guest_μB": 3.66, "highest_filled_orbital": {"eV": 1.2, "percent_on_the_guest": 67}, "lowest_empty_orbital": {"eV": 4.93, "percent_on_the_guest": 0}}, "-3": {"is_settled": false, "nearest_atoms_Å": {"O": [1.97, 1.97, 2.09, 2.52, 2.91], "Pb": [2.98]}, "guest_off_its_site_Å": 0.81, "largest_move_of_a_host_atom_Å": 0.64, "the_cell's_moment_μB": 5, "moment_on_the_guest_μB": 3.89, "highest_filled_orbital": {"eV": 2.54, "percent_on_the_guest": 24}, "lowest_empty_orbital": {"eV": 4.62, "percent_on_the_guest": 11}}, "-4": {"is_settled": false, "nearest_atoms_Å": {"O": [1.96, 2.02, 2.16, 2.45, 2.81], "Pb": [2.91]}, "guest_off_its_site_Å": 0.81, "largest_move_of_a_host_atom_Å": 0.85, "the_cell's_moment_μB": 4, "moment_on_the_guest_μB": 3.7, "highest_filled_orbital": {"eV": 2.78, "percent_on_the_guest": 14}, "lowest_empty_orbital": {"eV": 4.9, "percent_on_the_guest": 4}}}}}, "structure": {"host": {"relaxed_in": "r²SCAN", "relaxed_by": "our DFT code", "cell": {"a": 5.916, "b": 11.826, "c": 8.22}, "sites": [["Pb", "4g", 0.2027, 0.1301, 0], ["Pb", "4h", 0.1936, 0.1242, 0.5], ["Zr", "8i", 0.2397, 0.3762, 0.2504], ["O", "4e", 0, 0, 0.2963], ["O", "4f", 0, 0.5, 0.2687], ["O", "4g", 0.1987, 0.9032, 0], ["O", "4h", 0.2235, 0.8446, 0.5], ["O", "8i", 0.0328, 0.2382, 0.2205]], "starting_structure": "a measured one from the Crystallography Open Database"}, "defect_in_r²SCAN": {"supercell_vectors_Å": [[-5.916, 0.0, 8.22], [5.916, 0.0, 8.22], [0.0, 11.826, 0.0]], "the_16_nearest_atoms_from_the_guest_by_charge_Å": {"+2": [["O", -1.2, 1.17, 0.0], ["O", -0.91, -1.41, -0.37], ["O", 0.16, -0.36, 1.7], ["O", 1.45, 1.09, 0.07], ["O", 0.39, 0.09, -2.0], ["O", 1.87, -1.56, -0.19], ["Pb", 2.78, -0.32, 1.79], ["Pb", 2.75, -0.25, -1.99], ["Pb", 0.39, 2.77, -2.09], ["Pb", 0.45, 2.84, 2.11], ["Pb", -0.09, -3.03, -2.07], ["Pb", -3.16, -0.22, 1.92], ["Pb", -0.19, -3.17, 1.97], ["Pb", -3.06, -0.3, -2.12], ["Zr", -2.88, 2.84, -0.09], ["Zr", 0.11, -0.17, 4.05]], "+1": [["O", -1.2, 1.14, 0.06], ["O", -0.95, -1.58, -0.14], ["O", 1.53, 1.13, 0.12], ["O", 0.23, -0.37, 1.85], ["O", 0.32, -0.06, -1.89], ["O", 1.86, -1.56, -0.14], ["Pb", 2.73, -0.22, 1.84], ["Pb", 2.76, -0.16, -1.88], ["Pb", -0.04, -2.81, -1.98], ["Pb", -0.15, -2.97, 1.9], ["Pb", 0.42, 2.9, -2.02], ["Pb", 0.49, 2.87, 2.15], ["Pb", -3.13, -0.18, 1.95], ["Pb", -3.08, -0.23, -2.1], ["Zr", 0.12, -0.14, 4.04], ["Zr", -2.86, 2.88, -0.03]], "0": [["O", -1.06, -1.49, -0.18], ["O", -1.29, 1.31, 0.09], ["O", 1.46, 1.29, 0.23], ["O", 0.13, -0.3, 1.97], ["O", 0.27, 0.15, -1.99], ["O", 1.68, -1.42, -0.13], ["Pb", 2.61, -0.14, 1.94], ["Pb", 2.66, -0.1, -1.93], ["Pb", 0.37, 2.75, 1.99], ["Pb", -0.14, -2.78, -2.0], ["Pb", -0.24, -2.88, 2.0], ["Pb", 0.33, 2.88, -2.03], ["Pb", -3.13, -0.14, -2.06], ["Pb", -3.18, -0.09, 2.03], ["Zr", -2.79, 2.83, -0.02], ["Zr", 0.02, -0.05, 4.07]], "-1": [["O", -1.42, 1.42, 0.11], ["O", 0.09, -0.26, 1.99], ["O", -1.25, -1.59, -0.16], ["O", 1.4, 1.44, 0.25], ["O", 0.22, 0.21, -2.01], ["O", 1.6, -1.35, -0.14], ["Pb", 2.55, -0.03, 1.95], ["Pb", 2.59, -0.04, -1.98], ["Pb", -0.34, -2.76, 1.89], ["Pb", -0.25, -2.71, -1.99], ["Pb", 0.25, 2.77, 1.95], ["Pb", 0.25, 2.91, -1.98], ["Pb", -3.19, -0.05, -2.04], ["Pb", -3.24, 0.0, 1.99], ["Zr", -2.84, 2.87, -0.01], ["Zr", -0.05, 0.01, 4.09]], "-4": [["O", -0.14, 1.95, 0.04], ["O", -0.39, -1.97, -0.13], ["O", 1.02, 0.13, -1.94], ["O", 0.87, -0.45, 2.11], ["O", 2.5, 1.28, 0.37], ["Pb", -2.21, -0.22, 1.82], ["Pb", -2.22, -0.17, -1.85], ["O", 2.55, -1.71, -0.05], ["Zr", -2.05, 2.72, 0.07], ["Pb", 1.04, 2.61, -1.95], ["Pb", 1.13, 2.65, 1.88], ["Pb", 0.64, -2.86, 1.83], ["Pb", 0.67, -2.98, -1.99], ["Pb", 3.27, -0.22, -1.68], ["O", -3.39, -1.54, 0.0], ["Pb", 3.25, -0.29, 1.9]]}}}, "notes": {"on all the methods": ["The perfect crystal gains by a distortion that a defect or a carrier set off in another calculation, so it is probably unstable at 0 K. These numbers count from the undistorted form, and a state whose cell has taken up that distortion comes out too low.", "Charges from +2 to −4 were calculated, in a supercell of 80 atoms whose images lie 10.1 Å apart. There, at one mean-value k-point, away from Γ, VASP relaxed 153 defect structures with PBEsol, and then, with r²SCAN, the best at each charge that the defect held. A relaxation stops, often at its first step in the second functional, once it is predicted to gain under 4 meV more in the first or 8 meV in the second (16 after its first step), and that gain is counted. One that runs out of steps may have up to 50 meV left. The size correction (after Kumagai and Oba) uses a static permittivity of 46 to 157 by axis. Of the structures in PBEsol, 52 began from random distortions, at charges of +2, +1, 0, −1, −2, −3 and −4. Where PBEsol left other forms near the best there, the lowest few were relaxed in r²SCAN too. Next, five in PBEsol began from the best structure of a nearby charge. Last, at +1, 16 in PBEsol began with two of the host's O atoms joined. That stage, with its finds carried to nearby charges, lowered the first supercell's own state by 0.06 eV at −2, 0.16 eV at −3 and 0.07 eV at −4.", "Every value leaves out spin–orbit coupling, which in r²SCAN narrows the host's gap by 0.29 eV (9%).", "The host was relaxed with its symmetry kept. On a coarser k-mesh that both codes took, VASP's gap with the supercell's PAW files differs from our DFT code's in HSE06 by +0.016 eV (+0.4%), and in DD-RSH-CAM by +0.048 eV (+1.1%). The conduction-band bottom is set by our DFT code's gap, so depths below it from VASP's cells would change by as much against VASP's own.", "DD-RSH-CAM's share of exact exchange comes from the electronic permittivity in r²SCAN, and wasn't made self-consistent. Fitted to the screening in the random-phase approximation on r²SCAN's bands, its inverse range is 1.36 Å⁻¹.", "The search can still miss a lower structure. In 91 settled defects of a random sample, twelve further random starting structures at each charge that they held lowered the least energy at some Fermi level by over 0.1 eV in 11, in r²SCAN's first supercell. The median of those falls was 0.4 eV (17% of the gap), and the largest 1.9 eV. Counting unstable charges too, 27 of 424 states fell by over 0.1 eV. This record's values include no such further random structures.", "At a charge of −2, −3 and −4, the stage with random starts replaced the search's earlier state, for a gain of under 0.5 eV. That earlier state didn't go on to any larger supercell or hybrid, where it could be the lower. ", "To scale any error here, 0.1 eV is 2.6% of this crystal's gap in HSE06. The tests and other runs of ours that the methods' notes cite mostly used earlier builds of the programs."], "on r²SCAN": ["Aligned by the mean electrostatic potential, HSE06's valence-band top lies 0.45 eV below r²SCAN's, and its conduction-band bottom 0.14 eV above r²SCAN's, whose gap is 3.27 eV with the supercell's settings. Unless it is said below, a deep level stays put while those edges move, so its depth changes by that edge's shift.", "With r²SCAN, VASP also relaxed the states that are stable or nearly so in a larger supercell, of 160 atoms whose images lie 14.4 Å apart, and corrected them likewise. That changed their energies by +0.09 eV at +2, +0.06 eV at +1, 0.00 eV at 0, +0.02 eV at −1, +0.02 eV at −2, −0.08 eV at −3 and −0.11 eV at −4. The results include those changes, while the structures and the relaxation that follows a capture are the first cell's. Any other charge takes the change of the nearest one that was repeated. Counting from the valence-band top, the first cell alone gave (+2/+1) at 0.91 eV; (+1/0) at 1.10 eV; (0/−1) at 1.20 eV; (−1/−4) at 3.78 eV.", "The level (−1/−4) takes more than one electron at once (negative U), and there the charge −2 lies 0.21 eV higher and −3 lies 0.35 eV higher.", "At a charge of +2, it has 5 O at 1.67 to 2.04 Å, where Zr had 6 O at 2.04 to 2.21 Å (of which 1 O is now 2.44 Å away). At a charge of +1, with one unpaired electron and 85% of the atoms' spin on one Cr, it has 5 O at 1.65 to 1.92 Å, where Zr had 6 O at 2.04 to 2.21 Å (of which 1 O is now 2.43 Å away). At a charge of 0, with two unpaired electrons and 90% of the atoms' spin on one Cr, it has 6 O at 1.84 to 2.21 Å, where Zr had 6 O at 2.04 to 2.21 Å. At a charge of −1, with three unpaired electrons and 97% of the atoms' spin on one Cr, it has 6 O at 2.01 to 2.10 Å, where Zr had 6 O at 2.04 to 2.21 Å. At a charge of −4, with four unpaired electrons and 93% of the atoms' spin on one Cr, it has 4 O at 1.96 to 2.33 Å, where Zr had 6 O at 2.04 to 2.21 Å (of which 2 O are now 2.83 to 3.07 Å away), and lies 0.8 Å off the site, and one O atom has moved 0.8 Å off its site.", "These energies put the crystal 34 meV per atom above its competing phases of other formulas, so it is taken as level with them, which narrows the chemical potentials' range or fixes them.", "At a charge of 0 the defect can capture an electron from the conduction-band bottom, which frees 2.63 eV. The atoms then move, by 3.4 amu^½ Å in mass-weighted distance, and give 1.03 eV to phonons, so the emission peaks at 1.60 eV. Of that relaxation, 0.31 eV is the correction for the cell's size, mostly for the ions' polarisation beyond it. The motion and its forces are only those within the cell. By the forces that set off that motion, the phonons' mean energy is 69 meV, and so the Huang–Rhys factor is 15. That makes the band 0.63 eV wide at half its height in the cold, and 0.67 eV at 300 K. The two states' parabolas cross 0.62 eV up, which is the classical barrier to capture without light. Any error in HSE06's gap passes into these energies. Stiff modes rule the phonons' mean energy, so the Huang–Rhys factor is a lower bound. This isn't the light of a transition within Cr's own d or f shells, which wasn't calculated. In our tests of an earlier version of this method in GaN, emission peaks were 0.15 to 0.9 eV too low, or 4 to 26% of its gap.", "Where Cr has a partly filled d or f shell, its levels are less sure, since r²SCAN misplaces such a shell. That near the conduction-band bottom, and at so high a charge, (−1/−4) may not lie in the gap at all, given the error of the correction for the cell's size. The search stops at a charge of −4, though the defect may have room for more electrons. So a level may be missing, and the formation energy too high where the Fermi level is high.", "O₂ is taken as no richer than at 1000 K and 1 bar, and all else is at 0 K. With the Fermi level less than 0.51 eV above the valence-band top, or less than 1.73 eV below the conduction-band bottom, its energy is below zero, so it would form until it had pushed the Fermi level back.", "The level (−1/−4) lies inside r²SCAN's own conduction band, and would leave the gap if it moved with that edge to HSE06's. The charges +1 and 0 are stable by 0.09 eV at most, which is within this method's error, so they may not all be stable. In such a compound of Pb, HSE06's gap may be too wide as well as too narrow, and the levels' depths err with it. The edges' error also passes into the formation energies of charged states, and of those with a shallow or localised carrier.", "The chemical potentials rest on energies at 0 K in r²SCAN, by our DFT code, of the elements, the host and any competing phases, each relaxed within its symmetry and searched for lower magnetic states in small cells. Those phases were picked from lists of known and predicted crystals by earlier calculations and learned potentials' estimates, so one may have been missed. Unmeasured cells that seem to be only the host with a little of the guest weren't counted.", "Only the nearest neighbours are listed, so longer bonds may be left out."], "on HSE06": ["Our DFT code then relaxed the perfect cell and seven of the defect's structures in HSE06, on the same lattice. The perfect cell's atoms moved by up to 0.05 Å, which gained 0.08 eV, and the defect's structures were given the same moves beforehand. The valence-band top and the gap of 3.92 eV are HSE06's by our DFT code for the crystal's own cell, whose atoms were relaxed likewise, but on a k-mesh and with its symmetry kept. That widened the gap by 0.07 eV.", "At each structure's end our DFT code searched for a lower electronic state, with the net spin free. The atoms were held in that search, so it can miss a state that is lower only once they have moved. For the states that count it found none more than 0.03 eV lower.", "With r²SCAN, VASP also relaxed the states that are stable or nearly so in a larger supercell, of 160 atoms whose images lie 14.4 Å apart, and corrected them likewise. That changed their energies by +0.09 eV at +2, +0.06 eV at +1, 0.00 eV at 0, +0.02 eV at −1, +0.02 eV at −2, −0.08 eV at −3 and −0.11 eV at −4. HSE06 wasn't run in that cell, and its energies at those charges are given the same changes. Any other charge takes the change of the nearest one that was repeated.", "As the Fermi level rises through the gap, the defect's charge goes from +2 to +1, then 0, then −1, then −2, then −4. (+2/+1) lies 0.28 eV above the valence-band top and 3.64 eV below the conduction-band bottom. (+1/0) lies 0.70 eV above the valence-band top and 3.23 eV below the conduction-band bottom. (0/−1) lies 0.85 eV above the valence-band top and 3.08 eV below the conduction-band bottom. (−1/−2) lies 3.54 eV above the valence-band top and 0.38 eV below the conduction-band bottom. (−2/−4) lies 3.69 eV above the valence-band top and 0.23 eV below the conduction-band bottom. It takes more than one electron at once (negative U), and there the charge −3 lies 0.21 eV higher.", "Counting from the valence-band top, the study from r²SCAN's energies, in HSE06's gap of 3.85 eV on r²SCAN's structure, has (+2/+1) at 0.87 eV; (+1/0) at 1.04 eV; (0/−1) at 1.22 eV; (−1/−4) at 3.74 eV.", "At a charge of +1, with one unpaired electron and 83% of the atoms' spin on one Cr, it has 5 O at 1.60 to 1.92 Å, where Zr had 6 O at 2.03 to 2.23 Å (of which 1 O is now 2.53 Å away). At a charge of 0, with two unpaired electrons and 93% of the atoms' spin on one Cr, it has 6 O at 1.76 to 2.39 Å, where Zr had 6 O at 2.03 to 2.23 Å. At a charge of −1, with three unpaired electrons and 92% of the atoms' spin on one Cr, it has 6 O at 2.01 to 2.12 Å, where Zr had 6 O at 2.03 to 2.23 Å. At a charge of −2, with four unpaired electrons and 90% of the atoms' spin on one Cr, it has 6 O at 2.05 to 2.36 Å, where Zr had 6 O at 2.03 to 2.23 Å.", "The defect's own relaxation in HSE06 gained 0.18 eV at +2, 0.13 eV at +1, 0.08 eV at 0, 0.03 eV at −1, 0.07 eV at −2, 0.08 eV at −3 and 0.06 eV at −4.", "At a charge of 0 the defect can capture an electron from the conduction-band bottom, which frees 3.08 eV. The atoms then move, by 6.4 amu^½ Å in mass-weighted distance, and give 1.47 eV to phonons, so the emission peaks at 1.60 eV. Of that relaxation, 0.33 eV is the correction for the cell's size, mostly for the ions' polarisation beyond it. The motion and its forces are only those within the cell. By the forces that set off that motion, the phonons' mean energy is 72 meV. That makes the band 0.76 eV wide at half its height in the cold, and 0.81 eV at 300 K. The two states' parabolas cross 0.44 eV up, which is the classical barrier to capture without light. Any error in HSE06's gap passes into these energies. Stiff modes rule the phonons' mean energy, and far softer ones the atoms' motion, so that Huang–Rhys factor can't be trusted. This isn't the light of a transition within Cr's own d or f shells, which wasn't calculated. This hybrid's light, as it's calculated here, wasn't checked against measurement.", "Where Cr has a partly filled d or f shell, its levels are less sure, since its starting structures and spins come from semilocal functionals, and a hybrid too can misplace such a shell. That near the valence-band top, and at so high a charge, (+2/+1) may not lie in the gap at all, given the error of the correction for the cell's size. That near the conduction-band bottom, and at so high a charge, (−2/−4) may not lie in the gap at all, given the error of the correction for the cell's size. The search stops at a charge of −4, though the defect may have room for more electrons. So a level may be missing where the Fermi level is high.", "The charge 0 is stable by only 0.08 eV, which is within this method's error, so it may not be stable at all. In such a compound of Pb, HSE06's gap may be too wide as well as too narrow, and the levels' depths err with it.", "Only the nearest neighbours are listed, so longer bonds may be left out."], "on DD-RSH-CAM": ["Our DFT code then relaxed the perfect cell and seven of the defect's structures in DD-RSH-CAM, on the same lattice. The perfect cell's atoms moved by up to 0.17 Å, which gained 0.35 eV, and the defect's structures were given the same moves beforehand. The valence-band top and the gap of 4.42 eV are DD-RSH-CAM's by our DFT code for the crystal's own cell, whose atoms were relaxed likewise, but on a k-mesh and with its symmetry kept. That widened the gap by 0.08 eV. DD-RSH-CAM's share of exact exchange falls from 100% at short range to 18% at long range, which is the inverse of the crystal's electronic permittivity, and is half way between at 0.4 Å. Where a band edge is made of d levels whose shell isn't full, DD-RSH-CAM's gap can be far too wide: by 1 to 3 eV in the monoxides from MnO to NiO (Liu et al., 2020, J. Phys.: Condens. Matter 32, 015502). In our tests it is 0.7 eV too wide in TiO₂, whose shell is empty, and in LiCoO₂, whose cobalt has no moment, it is 6.5 eV where HSE06 gives 4.2.", "At each structure's end our DFT code searched for a lower electronic state, with the net spin free. The atoms were held in that search, so it can miss a state that is lower only once they have moved. For the states that count it found none more than 0.03 eV lower.", "With r²SCAN, VASP also relaxed the states that are stable or nearly so in a larger supercell, of 160 atoms whose images lie 14.4 Å apart, and corrected them likewise. That changed their energies by +0.09 eV at +2, +0.06 eV at +1, 0.00 eV at 0, +0.02 eV at −1, +0.02 eV at −2, −0.08 eV at −3 and −0.11 eV at −4. DD-RSH-CAM wasn't run in that cell, and its energies at those charges are given the same changes. Any other charge takes the change of the nearest one that was repeated.", "Its levels in DD-RSH-CAM aren't settled, since the perfect crystal itself gains 0.29 eV in that hybrid, on r²SCAN's lattice, by the distortion that the defect sets off.", "Counting from the valence-band top, the study from r²SCAN's energies, in HSE06's gap of 3.9 eV, has (+2/+1) at 0.87 eV; (+1/0) at 1.04 eV; (0/−1) at 1.22 eV; (−1/−4) at 3.74 eV. That puts (+2/+1) 2.98 eV, (+1/0) 2.81 eV, (0/−1) 2.63 eV and (−1/−4) 0.12 eV below HSE06's conduction-band bottom.", "These further numbers aren't settled. By DD-RSH-CAM's own states, at +2, +1, 0, −1, −2, −3 and −4, (+2/+1) lies 0.02 eV above the valence-band top, (+1/0) lies 0.30 eV above the valence-band top, (0/−1) lies 0.72 eV above the valence-band top, (−1/−2) lies 0.84 eV below the conduction-band bottom, (−2/−3) lies 0.34 eV below the conduction-band bottom and (−3/−4) lies 0.20 eV below the conduction-band bottom."]}, "run_times": ["HSE06 single point, with a search for lower states, in our DFT code (80 atoms): 17 s on one H100.", "HSE06 relaxation, with a search for lower states, in our DFT code (80 atoms): 17 s on one H200.", "HSE06 band edges of the host in our DFT code (40 atoms): 43 s on 16 vCPUs (AMD EPYC).", "HSE06 relaxation of the host's own cell in our DFT code (40 atoms): 519 s on 8 vCPUs (Intel Xeon).", "HSE06 band edges of the host in our DFT code (40 atoms): 272 s on 8 vCPUs (Intel Xeon).", "HSE06 relaxation, with a search for lower states, in our DFT code, 8 runs (80 atoms): 1,976 to 5,712 s each on 8 vCPUs (Intel Xeon).", "DD-RSH-CAM single point, with a search for lower states, in our DFT code (80 atoms): 790 s on 8 vCPUs (AMD EPYC).", "DD-RSH-CAM relaxation, with a search for lower states, in our DFT code, 9 runs (80 atoms): 965 to 19,365 s each on 8 vCPUs (AMD EPYC, Intel Xeon).", "DD-RSH-CAM band edges of the host in our DFT code (40 atoms): 105 s on 16 vCPUs (AMD EPYC).", "DD-RSH-CAM relaxation of the host's own cell in our DFT code (40 atoms): 431 s on 8 vCPUs (AMD EPYC).", "DD-RSH-CAM band edges of the host in our DFT code (40 atoms): 444 s on 8 vCPUs (Intel Xeon).", "HSE06 single point, with a search for lower states, in our DFT code (80 atoms): 1,576 s on 8 vCPUs (Intel Xeon).", "HSE06 single point of a reference in our DFT code, 2 runs (2 atoms): 29 to 41 s each on 8 vCPUs (AMD EPYC).", "r²SCAN single point, with a search for lower states, in our DFT code, 6 runs (80 atoms): 80 to 352 s each on 8 vCPUs (AMD EPYC, Intel Xeon).", "r²SCAN single point of a reference in our DFT code, 2 runs (2 atoms): 8 s each on 8 vCPUs (AMD EPYC).", "G₀W₀ of the host in our DFT code (40 atoms): 79 s on 16 vCPUs (AMD EPYC).", "G₀W₀ of a doped supercell in our DFT code (80 atoms): 75 s on 16 vCPUs (AMD EPYC)."]}